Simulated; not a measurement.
{"formula": "Sc2ZrZn3", "space_group": "P4/mmm", "property": "Bader charges", "method": {"name": "r²SCAN, with Bader's analysis of the density", "program": "our DFT code", "known_error": "In our tests on over 100 crystals, our DFT code's and VASP's mean charges of an element differed by 0.01 e in the median, and by about 0.3 e at most, in perchlorates, where our DFT code's match a calculation with all the electrons."}, "notes": ["Sites are numbered by element in the order of the structure's list, and are given only where an element's atoms differ by 0.05 e or more.", "A Bader charge is not an oxidation state: in a salt it's usually smaller, and in an alloy it also counts how the atoms share the space.", "Our own script averages the atoms' charges, and gives any maximum of the density on a bond between two like atoms of a non-metal or metalloid to those atoms.", "Electrons between the atoms, as in an electride, count as an atom's unless the density has a maximum there."], "caution": "The crystal's structure or ground state is in some doubt; see the notes after the results.", "values": {"mean_charges_e": {"Sc": 1.44, "Zr": 1.09, "Zn": -1.32}, "charges_of_unlike_sites_e": {"Zn1": -1.46, "Zn2": -1.25}, "mean_basin_volumes_Å3": {"Sc": 12.2, "Zr": 17.3, "Zn": 22.9}}, "structure": {"cell": {"a": 3.322, "c": 10.01}, "sites": [["Sc", "2g", 0, 0, 0.3333], ["Zr", "1a", 0, 0, 0], ["Zn", "1d", 0.5, 0.5, 0.5], ["Zn", "2h", 0.5, 0.5, 0.1688]], "relaxed_in": "r²SCAN", "starting_structure": "a calculated one from the Alexandria database"}, "ground_state": {"method": "r²SCAN", "program": "our DFT code", "energy_above_hull_meV_per_atom": 7, "magnetic_order": "ferromagnetic"}, "notes_on_the_results": {"notes": ["The remaining notes are on the crystal's structure and ground state.", "DFT often gives a metal weak moments that the real one lacks, so this one's may not be real."]}, "run_times": {"this_property": ["Our DFT code, r²SCAN single point with Bader charges (6 atoms, 768 k-points, spin-polarised): 46 s on 4 vCPUs (AMD EPYC)."]}}